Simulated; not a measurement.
{"formula": "Sc2Rh", "space_group": "I4/mcm", "property": "optical response and colour of a metal", "method": {"name": "r²SCAN", "program": "dft", "known_error": "In our tests on 21 metals, its reflectance near 633 nm missed the measured one by 4 percentage points in the median, but by 19 to 28 in copper, TiN and AuAl₂, and in an earlier test by 38 in VN."}, "notes": ["The spectrum is that of independent particles, without local fields or spin–orbit coupling. The free electrons' damping isn't calculated, but taken as 0.1 eV. The transitions between bands are smeared by 0.1 eV, and their lifetimes, which would smooth peaks and dips, are left out.", "A reflectance is a flat surface's at normal incidence, and the colour is that of its mirror reflection in daylight. They and ε are means over polarisations. The film is free-standing and has that mean ε, and the sunlight is AM1.5G. The sphere is far smaller than the wavelength, and a value for a range is a mean over photon energy. The dip is the lowest clear local minimum from 390 to 750 nm, and its place is only rough.", "These are the figures of the magnetic order that is given, and can change much with that order. The plasma energy and colour can be far off if the moments are false.", "The lowest plasmon is taken as the first energy at which ε₁ rises through zero with an ε₂ under 2, or under 5 if that zero is sharp. The strongest peak of energy loss can lie far higher. Over 8 eV ε₁ often grazes zero, so the plasmon can be many eV wide, and another zero could have counted. Its energy hasn't been tested against measurement."], "caution": "The crystal's structure or ground state is in some doubt; see the notes after the results.", "values": {"unscreened_plasma_energy_of_free_electrons_eV": 3.21, "least_unscreened_plasma_energy_over_polarisations_eV": 2.8, "polarisation_of_plasmon_and_onset": "across c", "lowest_plasmon_eV": 11.75, "interband_onset_eV": null, "reflectance_percent": {"450 nm": 40, "550 nm": 46, "633 nm": 51, "650 nm": 51}, "permittivity_at_633_nm": {"ε1": -0.48, "ε2": 15}, "dip_in_reflectance": {"wavelength_nm": 430, "reflectance_percent": 39}, "interband_ε2": {"0.5 eV": 84, "0.75 eV": 40, "1 eV": 24, "1.25 eV": 23, "1.5 eV": 18, "2 eV": 15, "3 eV": 13, "5 eV": 7.9}, "plasmonic_quality_−ε1/ε2_at_633_nm": 0.03, "colour_CIELAB": {"L*": 74, "a*": 2, "b*": 7, "C*": 8}, "sunlight_absorbed_by_an_opaque_piece_percent": 45, "daylight_through_a_10_nm_film_percent": 33, "width_of_hyperbolic_range_eV": 0.0, "absorption_of_a_small_sphere_in_water_um2_per_um3": {"400 to 700 nm": 17, "700 to 1350 nm": 6.7}, "mean_interband_ε2_from_800_to_2500_nm": 33}, "structure": {"cell": {"a": 6.412, "c": 5.835}, "sites": [["Sc", "8h", 0.1772, 0.6772, 0], ["Rh", "4a", 0, 0, 0.25]], "relaxed_in": "r²SCAN", "starting_structure": "a calculated one from the Alexandria database"}, "ground_state": {"method": "r²SCAN", "program": "dft", "energy_above_hull_meV_per_atom": 29, "magnetic_order": "ferromagnetic", "kind_of_order_is_decided_in_this_method": false}, "notes_on_the_results": {"notes": ["The free electrons' plasma energy is 3.21 eV (3.4 across c and 2.8 along c). The plasmon is given for light polarised across c, where the crystal conducts best. That polarisation's ε₁ first rises through zero at 2.45 eV, but with an ε₂ of 10 that is too damped to count as a plasmon. The lowest zero that is sharp, or has little loss, is the plasmon at 11.75 eV.", "Up to 8 eV, the mean ε₂ of the transitions between bands has a local peak of 15 at 3.4 eV. For light polarised across c, the ε₂ of the transitions between bands is already over 1 at 0.3 eV, the lowest energy that is looked at, so no onset is given. A clear window, in which it stays under 1 just above the plasmon, is looked for only where the plasmon lies under 5 eV.", "At 633 nm, by axis, ε is −2.0 + 15i across c and 2.6 + 17i along c. Depending on the polarisation, it reflects 52% across c and 48% along c, a contrast of 3 points by the unrounded values.", "Between 0.5 and 5 eV, a small sphere of it in water absorbs with its most prominent peak at 2.49 eV, where its cross-section for each volume is 20 μm² per μm³ and ε is 0.37 + 10i for the polarisation that absorbs most. By 5 eV that cross-section has risen further, to 67. The sphere's plasmon needs ε₁ near −3.5 and a small ε₂.", "From 1.01 eV to 2.45 eV, ε₁ is negative for one polarisation and positive for another, and that is the widest of several such stretches. But to count as hyperbolic it has to be larger in size than ε₂ in both, and no such range is 0.05 eV wide. Within that stretch it comes nearest at 1.48 eV, where ε is −8.3 + 17i across c and 8.8 + 19i along c.", "The remaining notes are on the crystal's structure and ground state.", "The magnetic order is undecided, since the lowest states are too close to rank with confidence. DFT often gives a metal weak moments that the real one lacks, so this one's may not be real."]}, "run_times": {"this_property": ["r²SCAN single point with independent-particle optics (6 atoms, 9×9×9 k-mesh, 105 bands, k·p interpolation between the k-points, spin-polarised): 1.9 min on 4 vCPUs (AMD EPYC)."]}}